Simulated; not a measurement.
{"material": "amorphous SiO₂/largely crystalline HfO₂ with an oxide layer of 75% Ta and 25% Be", "family": "dipole layers between amorphous silica and largely crystalline hafnia", "design": {"dopant": "Ta", "codopant": "Be", "share": 25}, "added_cations_1e14_per_cm2": {"Be": 1.81, "Ta": 5.44}, "method": "Learned potentials made this structure. NEP89 quenched the two films, and PET-MAD relaxed them, and then, with every mass set to 25 u, melted the middle of the stack at 5000 K, held it at 3200 K for 4.5 ps, cooled it to 1400 K in 9 ps and then to 100 K, and relaxed it. r²SCAN at 500 eV (PAW, Γ point, dipole correction) then relaxed it for up to 12 steps, towards 0.12 eV/Å. Atoms tagged 0 stayed where the potentials put them, and those tagged 2 moved as one body. The undoped stacks' and crystalline oxides' values were calculated beforehand in the DFT code, with the same PAW files. A threshold shift is the vacuum step of a blank, which is the same stack with a layer of HfO₂, less this stack's.", "check_against_measurements": "This method missed its check: for six elements, differences between mean shifts were 0.32 V off, where 0.25 was allowed and predicting no change gives 0.44. That supports a large change's direction, and not its size. The other quantities are unchecked. No measured shift was compared for Be.", "limits": "There is no silicon channel, gate metal or fixed charge, and the layer was put at the interface by hand. The potentials have no explicit long-range electrostatics. PET-MAD's energies favour large dipoles more than r²SCAN's do, so it probably exaggerates differences between layers. The slab's free faces can set its gap. The melt's height is fixed by an assumed volume for each oxide, which the added thickness mostly repeats.", "note": "This is one small glass. Its step scatters from glass to glass by 0.6 to 1.2 V, depending on the layer, so only the mean of many is a prediction. A state's shares are as the DFT code divides it among the atoms, and another division would give other shares.", "zero_of_the_shifts": "The blank only adds HfO₂ to HfO₂, which should shift nothing, yet its vacuum step lies 0.26 ± 0.05 V from that of the stack with no layer, for an unknown cause. So the zero of these shifts is unsure by about that much, and those from the blank were mostly more negative than the measured ones. This layer's mean shift is negative from the blank and positive from the stack with no layer, so the calculation doesn't show which way it moves a threshold.", "threshold_shift_of_all_cells_V": {"mean": -0.051, "standard_error": 0.069, "cells": 128, "mean_from_the_stack_with_no_layer": 0.214}, "r2SCAN": {"vacuum_step_hafnia_less_silica_eV": -1.247, "slab_gap_eV": 3.665, "highest_filled_state_shares": {"O": 0.95, "Si": 0.0, "Hf": 0.05, "Ta": 0.0, "Be": 0.0}, "lowest_empty_state_shares": {"O": 0.35, "Si": 0.01, "Hf": 0.06, "Ta": 0.58, "Be": 0.0}, "threshold_shift_V": 0.145, "largest_force_left_eV_per_angstrom": 0.228, "dopants": {"Be": {"effective_coordination_number": 3.46, "oxygen_bond_angstrom": 1.584, "share_of_its_oxygens_on_Si": 0.0, "share_of_its_oxygens_on_Hf": 0.71}, "Ta": {"effective_coordination_number": 4.81, "oxygen_bond_angstrom": 1.935, "share_of_its_oxygens_on_Si": 0.36, "share_of_its_oxygens_on_Hf": 0.57}}, "Si_O_Si_bridges": 42, "oxygens_on_one_Si": 12, "O_O_bonds": 0}, "structure_from_the_learned_potentials": {"cell_angstrom": [10.5, 10.5, 29.0], "elements": "O Si O Si O O Si Si O Si O Si O O O O Si O O O O Si Si O O O Si O O O O O Si O O O O Si O O O O Si O O Si Si Si O O O Si O O Si O O O O O O Si Si O O O O O Si Si Si Si O O O O O Hf O Hf O Hf O O O O Hf O O O Hf O O O Hf Hf O O O O O Hf O O O Hf O O O O O Hf Hf Hf Hf Hf Hf O O Hf O O O O Hf Hf O Hf O O Hf O Hf O O O O Hf Hf Hf O O O O O O O O Ta O O Be Ta Ta O O Ta Ta O O Be O O O O O O Ta O", "tags": "1100011110000011101010000110011010101000100101000000110010011111111111001212111211112212122112111112212212221221121221222122121222221111221212111111111111111111111111111", "positions_angstrom": [[9.074, 9.68, 13.461], [6.269, 4.274, 14.445], [5.775, 4.204, 5.431], [0.482, 7.724, 6.074], [7.397, 4.171, 7.441], [2.784, 3.605, 9.789], [6.626, 1.15, 10.516], [4.558, 7.737, 13.991], [10.395, 4.602, 14.344], [7.151, 4.893, 5.994], [1.87, 5.605, 8.31], [2.647, 4.184, 8.32], [4.549, 8.046, 6.332], [10.038, 4.964, 7.306], [6.747, 2.429, 9.494], [5.819, 5.71, 10.686], [5.841, 7.04, 9.759], [0.224, 9.252, 5.53], [7.321, 7.772, 9.764], [6.677, 8.81, 7.445], [5.352, 1.202, 11.531], [1.114, 0.074, 5.982], [10.056, 5.0, 5.674], [2.691, 8.866, 8.235], [0.391, 0.531, 7.351], [0.986, 4.506, 11.572], [2.465, 3.996, 11.304], [0.072, 7.45, 7.65], [1.223, 1.496, 5.201], [10.125, 5.871, 9.79], [10.194, 1.706, 12.424], [8.544, 4.627, 5.17], [3.241, 8.945, 9.82], [0.797, 4.043, 5.194], [0.882, 8.044, 13.22], [3.434, 2.932, 5.486], [6.814, 10.3, 9.632], [5.918, 7.465, 6.963], [4.088, 4.281, 7.584], [10.306, 6.548, 5.192], [5.927, 8.258, 14.68], [8.363, 1.619, 7.536], [0.286, 5.98, 8.33], [9.312, 3.47, 10.628], [2.669, 10.062, 6.036], [9.006, 5.228, 13.807], [9.507, 0.617, 8.158], [7.537, 9.067, 8.791], [5.611, 6.534, 8.255], [2.092, 7.518, 6.022], [8.942, 9.605, 8.263], [4.738, 3.371, 6.388], [7.916, 1.329, 11.489], [9.861, 1.122, 9.687], [7.131, 2.637, 7.925], [1.788, 3.089, 7.448], [9.171, 5.573, 12.229], [5.706, 2.26, 7.158], [6.842, 6.506, 6.026], [5.133, 6.852, 12.792], [3.445, 10.446, 10.424], [9.36, 1.898, 11.023], [4.987, 5.462, 12.052], [4.642, 8.113, 10.022], [3.434, 5.175, 11.765], [2.196, 8.289, 10.918], [5.766, 2.989, 15.325], [1.881, 10.433, 12.527], [2.058, 8.804, 12.471], [10.005, 4.866, 11.047], [1.808, 2.898, 5.81], [3.081, 8.616, 6.67], [5.436, 0.532, 16.518], [2.09, 9.062, 23.826], [9.101, 2.786, 19.912], [5.59, 9.06, 23.822], [0.864, 7.288, 15.825], [0.475, 6.685, 19.675], [3.606, 6.876, 15.006], [3.841, 2.662, 23.388], [5.828, 8.098, 17.172], [3.91, 1.579, 19.746], [7.837, 4.125, 14.026], [2.045, 4.537, 16.142], [3.843, 4.132, 21.997], [7.342, 4.13, 22.006], [10.018, 8.222, 14.686], [2.099, 6.619, 23.77], [5.789, 0.293, 20.185], [0.34, 4.134, 22.009], [7.34, 2.658, 23.393], [8.637, 6.646, 14.561], [5.458, 2.75, 19.762], [9.09, 6.618, 23.778], [3.845, 6.732, 19.687], [0.263, 1.753, 19.652], [3.649, 5.628, 17.95], [0.459, 1.969, 15.413], [0.327, 0.4, 17.901], [2.094, 3.81, 23.818], [7.344, 1.405, 21.806], [5.767, 9.599, 18.514], [3.848, 6.66, 21.812], [0.333, 1.408, 21.811], [7.261, 3.178, 17.89], [5.593, 5.249, 22.294], [0.338, 9.38, 22.012], [7.343, 6.658, 21.815], [0.145, 10.089, 15.342], [3.839, 9.38, 22.005], [9.088, 3.809, 23.826], [7.017, 1.876, 16.436], [2.304, 4.13, 18.377], [3.842, 7.911, 23.399], [1.963, 9.494, 18.566], [0.34, 7.913, 23.406], [9.09, 5.25, 22.302], [7.669, 8.593, 19.135], [5.592, 1.366, 23.758], [7.34, 7.91, 23.402], [3.839, 1.405, 21.806], [9.247, 0.198, 20.036], [7.342, 9.377, 22.008], [5.592, 6.616, 23.772], [9.09, 9.636, 18.264], [0.339, 2.662, 23.396], [5.305, 8.068, 19.717], [5.591, 10.494, 22.289], [0.342, 6.661, 21.82], [9.088, 9.061, 23.83], [2.089, 10.497, 22.295], [5.588, 3.808, 23.819], [7.177, 6.703, 19.665], [2.132, 5.374, 20.169], [2.189, 7.971, 19.936], [9.074, 5.958, 20.067], [2.088, 1.37, 23.763], [9.089, 10.497, 22.296], [7.298, 1.947, 19.732], [2.093, 5.25, 22.296], [8.503, 8.532, 16.358], [9.086, 1.367, 23.769], [1.91, 0.238, 20.156], [5.57, 5.57, 20.174], [2.767, 2.573, 12.03], [5.475, 4.276, 13.031], [2.216, 2.722, 19.841], [7.446, 0.556, 18.047], [3.815, 1.323, 16.023], [8.319, 1.42, 15.038], [0.605, 3.053, 17.901], [7.916, 4.56, 17.518], [3.536, 0.91, 12.174], [9.739, 0.764, 14.037], [0.984, 5.768, 17.978], [2.939, 8.048, 17.5], [0.269, 3.762, 16.063], [6.986, 7.281, 16.029], [7.421, 6.034, 17.707], [6.187, 5.621, 15.334], [0.839, 0.617, 16.342], [2.396, 0.234, 16.43], [3.824, 1.227, 14.117], [3.546, 2.575, 17.436], [9.083, 4.276, 16.585], [0.085, 8.38, 18.62], [3.564, 8.808, 13.237], [2.439, 6.567, 16.474], [3.881, 10.394, 18.556]]}, "structure_after_r2SCAN": {"cell_angstrom": [10.5, 10.5, 29.0], "elements": "O Si O Si O O Si Si O Si O Si O O O O Si O O O O Si Si O O O Si O O O O O Si O O O O Si O O O O Si O O Si Si Si O O O Si O O Si O O O O O O Si Si O O O O O Si Si Si Si O O O O O Hf O Hf O Hf O O O O Hf O O O Hf O O O Hf Hf O O O O O Hf O O O Hf O O O O O Hf Hf Hf Hf Hf Hf O O Hf O O O O Hf Hf O Hf O O Hf O Hf O O O O Hf Hf Hf O O O O O O O O Ta O O Be Ta Ta O O Ta Ta O O Be O O O O O O Ta O", "tags": "1100011110000011101010000110011010101000100101000000110010011111111111001212111211112212122112111112212212221221121221222122121222221111221212111111111111111111111111111", "positions_angstrom": [[9.764, 9.568, 13.315], [6.589, 4.248, 14.38], [5.775, 4.204, 5.431], [0.482, 7.724, 6.074], [7.397, 4.171, 7.441], [2.885, 3.585, 9.775], [6.731, 1.162, 10.516], [4.956, 7.884, 13.747], [10.808, 4.407, 14.085], [7.151, 4.893, 5.994], [1.87, 5.605, 8.31], [2.647, 4.184, 8.32], [4.549, 8.046, 6.332], [10.038, 4.964, 7.306], [6.768, 2.438, 9.498], [5.861, 5.623, 10.561], [5.864, 7.023, 9.748], [0.224, 9.252, 5.53], [7.333, 7.771, 9.762], [6.677, 8.81, 7.445], [5.472, 1.173, 11.553], [1.114, 0.074, 5.982], [10.056, 5.0, 5.674], [2.691, 8.866, 8.235], [0.391, 0.531, 7.351], [1.12, 4.482, 11.472], [2.587, 3.892, 11.316], [0.072, 7.45, 7.65], [1.223, 1.496, 5.201], [10.152, 5.896, 9.795], [10.457, 1.719, 12.221], [8.544, 4.627, 5.17], [3.28, 8.951, 9.803], [0.797, 4.043, 5.194], [1.374, 7.803, 13.293], [3.434, 2.932, 5.486], [6.847, 10.308, 9.639], [5.918, 7.465, 6.963], [4.088, 4.281, 7.584], [10.306, 6.548, 5.192], [6.385, 8.292, 14.371], [8.363, 1.619, 7.536], [0.286, 5.98, 8.33], [9.412, 3.462, 10.519], [2.669, 10.062, 6.036], [9.381, 5.096, 13.797], [9.507, 0.617, 8.158], [7.537, 9.067, 8.791], [5.611, 6.534, 8.255], [2.092, 7.518, 6.022], [8.942, 9.605, 8.263], [4.738, 3.371, 6.388], [8.034, 1.352, 11.461], [9.928, 1.092, 9.649], [7.131, 2.637, 7.925], [1.788, 3.089, 7.448], [9.287, 5.456, 12.222], [5.706, 2.26, 7.158], [6.842, 6.506, 6.026], [5.281, 6.859, 12.577], [3.47, 10.437, 10.478], [9.47, 1.906, 10.958], [5.169, 5.386, 11.994], [4.677, 8.116, 9.997], [3.623, 4.967, 11.887], [2.251, 8.312, 10.912], [6.111, 2.924, 15.193], [1.936, 10.385, 12.769], [2.296, 8.782, 12.477], [10.118, 4.827, 10.999], [1.808, 2.898, 5.81], [3.081, 8.616, 6.67], [6.162, 0.444, 16.18], [2.783, 9.182, 23.518], [9.789, 2.934, 19.597], [6.283, 9.18, 23.514], [1.393, 7.405, 15.849], [1.142, 6.808, 19.417], [4.0, 7.134, 14.812], [4.534, 2.782, 23.08], [6.27, 8.092, 16.94], [4.62, 1.688, 19.428], [8.209, 4.027, 14.203], [2.632, 4.629, 15.827], [4.536, 4.252, 21.689], [8.035, 4.251, 21.698], [10.461, 8.154, 14.698], [2.792, 6.739, 23.462], [6.428, 0.374, 19.854], [1.033, 4.255, 21.701], [8.032, 2.778, 23.084], [9.11, 6.535, 14.546], [6.196, 2.819, 19.397], [9.782, 6.738, 23.469], [4.506, 6.866, 19.345], [0.937, 1.868, 19.39], [4.322, 5.611, 17.654], [1.172, 1.865, 15.177], [0.999, 0.518, 17.747], [2.787, 3.931, 23.51], [8.037, 1.526, 21.498], [6.5, 9.681, 18.206], [4.541, 6.78, 21.504], [1.025, 1.529, 21.503], [8.024, 3.195, 17.454], [6.286, 5.369, 21.986], [1.031, 9.5, 21.704], [8.036, 6.778, 21.507], [0.466, 10.004, 15.487], [4.532, 9.5, 21.697], [9.781, 3.929, 23.518], [7.644, 1.888, 16.034], [2.964, 4.195, 18.169], [4.534, 8.031, 23.09], [2.605, 9.562, 18.338], [1.033, 8.034, 23.097], [9.783, 5.37, 21.994], [8.356, 8.699, 18.787], [6.284, 1.486, 23.45], [8.033, 8.03, 23.094], [4.532, 1.525, 21.498], [9.841, 0.342, 19.715], [8.035, 9.498, 21.7], [6.284, 6.736, 23.463], [9.766, 9.747, 17.865], [1.032, 2.782, 23.088], [5.995, 8.191, 19.454], [6.284, 10.614, 21.981], [1.035, 6.781, 21.512], [9.781, 9.182, 23.522], [2.782, 10.618, 21.987], [6.28, 3.928, 23.51], [7.838, 6.817, 19.369], [2.845, 5.493, 19.89], [2.828, 8.094, 19.759], [9.743, 6.076, 19.764], [2.781, 1.49, 23.454], [9.781, 10.618, 21.988], [8.046, 2.007, 19.386], [2.786, 5.371, 21.988], [8.895, 8.523, 16.151], [9.779, 1.487, 23.461], [2.675, 0.344, 19.855], [6.235, 5.696, 19.859], [2.849, 2.456, 12.05], [5.908, 4.294, 12.913], [2.906, 2.834, 19.646], [8.131, 0.633, 17.69], [4.404, 1.128, 16.031], [9.007, 1.382, 14.728], [1.32, 3.079, 17.634], [8.637, 4.617, 17.23], [3.728, 0.835, 12.239], [10.485, 0.662, 13.82], [1.674, 5.816, 17.785], [3.647, 7.992, 17.467], [0.956, 3.725, 15.791], [7.394, 7.262, 15.801], [7.99, 6.054, 17.412], [6.466, 5.65, 15.158], [1.424, 0.563, 16.172], [2.917, 0.005, 16.247], [4.172, 1.136, 14.118], [4.125, 2.526, 17.264], [9.96, 4.521, 16.488], [0.732, 8.494, 18.37], [3.944, 8.998, 12.976], [2.998, 6.626, 16.329], [4.577, 10.56, 18.082]]}, "run_times": ["melt and quench of 2 cells with the learned potential PET-MAD, 64 runs (169 atoms): 2,091 to 5,476 s each on 4 vCPUs (AMD EPYC, Intel Xeon).", "r²SCAN relaxation, 128 runs (169 atoms): 141 to 1,250 s each on 16 vCPUs (AMD EPYC, Intel Xeon).", "HSE06 single point, 4 runs (169 atoms): 439 to 1,078 s each on 16 vCPUs (AMD EPYC, Intel Xeon)."]}